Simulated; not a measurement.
{"formula": "LiCoO2", "space_group": "R-3m", "property": "the electronic and static permittivities, Born charges and optical vibrations at Γ", "method": {"name": "the dielectric response, starting from the crystal as relaxed in r²SCAN", "program": "our DFT code", "run_in": "r²SCAN", "as_run": ["Our DFT code calculated the response to a field and the vibrations at Γ by perturbation theory in r²SCAN, for the relaxed crystal."], "by_quantity": ["birefringence: r²SCAN, of the electrons alone, at long wavelengths; in size", "refractive index: r²SCAN, of the electrons alone, at long wavelengths"], "in_general": "Perturbation theory gives the electronic permittivity and, except in most magnets, the Born charges. Where it can't take the ground state's functional, another stands in. Harmonic vibrations give the ions' part. Against measurements, r²SCAN's electronic permittivity was typically 5% off (HSE06's 2%), at worst 31% high or 66% low, and the top frequency 3%. Across 120 crystals, r²SCAN's static permittivity was typically 4% off below 20, and 21% above. Our DFT code gives the electrons' response and force constants. A repeat uses VASP. Our own scripts take slopes where runs give only forces or Berry phases, impose symmetry and sum rules, find the modes, and apply Gonze and Lee's formulas."}, "notes": ["Our DFT code calculated the response to a field and the vibrations at Γ by perturbation theory in r²SCAN, for the relaxed crystal."], "structure": {"cell": {"a": 2.809, "c": 13.944}, "sites": [["Li", "3a", 0, 0, 0], ["Co", "3b", 0, 0, 0.5], ["O", "6c", 0, 0, 0.2396]], "relaxed_in": "r²SCAN", "starting_structure": "a measured one from the Crystallography Open Database"}, "values": {"electronic_permittivity": 6.0, "static_permittivity": 13.2, "refractive_index": 2.449, "birefringence": 0.697, "lowest_optical_vibration_at_Γ_in_cm⁻¹": 248, "highest_vibration_at_Γ_without_the_longitudinal_shift_in_cm⁻¹": 609, "highest_vibration_at_Γ_with_the_longitudinal_shift_in_cm⁻¹": 686}, "notes_on_the_results": {"notes": ["Electronic permittivity ε∞, with the ions held: 7.07 in the plane of a and b and 3.85 along c, with a mean of 6.00. Well below the gap and above the vibrations, the mean gives a refractive index of 2.449, and the birefringence is 0.697, with the lower index for a field along c.", "Born charges in e, as means over directions: Li +1.32 (principal values +1.15, +1.15 and +1.68), Co +2.30 (principal values +1.02, +2.94 and +2.94), O −1.81 (principal values −2.04, −2.04 and −1.35).", "Static permittivity, with the ions free and the cell held: 14.9 in the plane of a and b and 9.60 along c, with a mean of 13.2. Of the 7.15 that the ions add to the mean, 2.91 comes from the vibration at 248 cm⁻¹ (kinetic energy 93% Li), 2.33 from that at 551 cm⁻¹ (66% O and 34% Co) and 1.80 from that at 406 cm⁻¹ (86% Li and 13% O). The polar vibrations' mean frequency, weighted by what each adds and taken over inverse squares, is 329 cm⁻¹.", "Optical vibrations at Γ, without the longitudinal shift, in cm⁻¹: 248* (×2), 406*, 495 (×2), 551* (×2), 588*, 609. Those marked * are infrared-active. The lowest one's kinetic energy is 93% Li, and the highest one's 100% O. With the field that a long polar wave brings, the highest frequency in any direction is 686 cm⁻¹, and that vibration's kinetic energy is 58% O, 28% Li and 14% Co."]}, "run_times": {"this_calculation": ["Our DFT code, r²SCAN DFPT Γ-point phonons, permittivity and Born charges with their ground state (4 atoms, 500 k-points, 600-point k-mesh for the field's response in a reduced basis): 62 s on 4 vCPUs (Intel Xeon)."]}}